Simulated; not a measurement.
{"formula": "Ba4SrAu2O8", "space_group": "I4/mmm", "property": "relaxed structure and formation energy", "method": {"name": "r²SCAN", "program": "our DFT code", "known_error": "On oxides and halides in our tests, it missed measured formation enthalpies by 0.07 eV per atom and volumes by 1% on average. Its competing phases and elements may have used any of our builds. Put on one zero, their energies agreed within 0.13 meV per atom in nine of ten, but about one magnetic run in fifty ended in another state."}, "notes": ["The values with spin–orbit coupling rest on a further run, with no atom moved. All the others leave it out. In our tests on six compounds, our DFT code and VASP differed by 0.01 eV per atom on average in the coupling's effect on the formation energy.", "The hull is built from a list of measured and predicted phases of these elements, in the same method. Most of those were relaxed by a learned potential and then loosely by DFT, which in a few left the potential's cell as it was.", "In our tests the cohesive energies of 22 transition metals missed by 0.4 eV per atom on average, and a compound carries its elements' errors in proportion.", "The formation energy is relative to bcc Ba, fcc Sr (ferromagnetic in r²SCAN, unlike the real metal; the moments lower that metal by about 8 meV per Sr atom), fcc Au and O₂ molecules.", "Our list of phases has no other structure of this formula, so none was compared.", "In our tests on compounds of Rh, Ir, Pd, Pt or Au with oxygen or a halogen, the gap in r²SCAN was typically 30 to 50% narrower than HSE06's, which may itself be too wide."], "caution": "Some of these results are doubtful; see the notes after them.", "structure": {"cell": {"a": 8.555, "c": 6.987}, "sites": [["Ba", "8h", 0.2773, 0.2773, 0], ["Sr", "2a", 0, 0, 0], ["Au", "4d", 0, 0.5, 0.25], ["O", "16n", 0, 0.2614, 0.231]], "relaxed_in": "r²SCAN", "before_relaxation": {"source": "a calculated one, made by putting other elements into a structure from the Materials Project or the Crystallography Open Database and relaxing it with the learned potential PET-OMat", "space_group": "I4/mmm", "cell": {"a": 8.669, "c": 7.103}, "sites": [["Ba", "8h", 0.2774, 0.2774, 0], ["Sr", "2a", 0, 0, 0], ["Au", "4d", 0, 0.5, 0.25], ["O", "16n", 0, 0.2616, 0.2314]]}}, "values": {"formation_energy_eV_per_atom": -2.102, "energy_above_hull_meV_per_atom": 37, "cohesive_energy_eV_per_atom": 4.74, "band_gap_eV": 1.59, "gap_is_direct": true, "least_direct_gap_eV": 1.59, "density_g_per_cm3": 7.53, "volume_Å3_per_atom": 17.04, "magnetic_order": "none", "formation_energy_with_spin_orbit_eV_per_atom": -2.116, "band_gap_with_spin_orbit_eV": 1.62, "least_direct_gap_with_spin_orbit_eV": 1.62, "dimensions_of_bonding": 3, "is_polar": false, "nearest_neighbours_Å": {"Au–O": 2.05, "Ba–O": 2.7, "Sr–O": 2.76}, "neighbours": {"Ba": "8 O (4 at 2.70 and 4 at 2.87 Å) [BaO₈ cube]", "Sr": "8 O at 2.76 Å [SrO₈ cube]", "Au": "4 O at 2.05 Å [AuO₄ square]", "O": "1 Au at 2.05 Å, 4 Ba (2 at 2.70 and 2 at 2.87 Å) and 1 Sr at 2.76 Å"}, "shortest_distances_of_other_pairs_Å": {"Ba–Sr": 3.35, "Au–Au": 3.49, "Ba–Au": 3.51, "Ba–Ba": 3.56}, "lowest_mixture_of_other_formulas": [{"formula": "Ba5Au2O8", "space_group": "I4/mmm", "share_of_atoms": 0.75, "formation_energy_eV_per_atom": -2.121, "structure_is_by_analogy": true}, {"formula": "BaSr4Au2O8", "space_group": "I4/mmm", "share_of_atoms": 0.25, "formation_energy_eV_per_atom": -2.191, "structure_is_from": "our own calculations"}], "energy_above_that_mixture_meV_per_atom": 37}, "notes_on_the_results": {"notes": ["A learned potential took the relaxation's first steps, and DFT finished it. Its relaxation looked for no distortion of lower symmetry, except any that an order of spins or orbitals brings. A separate calculation of its harmonic phonons, in the same method, gave an imaginary mode. That may mean that the crystal would distort at 0 K. These values are for the structure as given.", "Through its 8 O, Ba shares faces with 2 Ba and 1 Sr, edges with 4 Ba, 2 Sr and 4 Au, and corners with 8 Ba. Through its 8 O, Sr shares faces with 4 Ba, edges with 8 Ba, and corners with 8 Au. Through its 4 O, Au shares edges with 8 Ba, and corners with 4 Sr.", "No moments survive from a start with parallel spins.", "The band gap is direct, at the zone-boundary point k = (1, 0, 0). Here k is in the reciprocal axes of the conventional cell."]}, "run_times": {"relaxation_and_ground_state": ["The learned potential PET-MAD, first guess at the structure, which DFT may not use (15 atoms): 12 s on 4 vCPUs (AMD EPYC).", "Our DFT code, r²SCAN single point, 3 runs (15 atoms): from 9 s (3×3×3 k-mesh) to 19 s (144 k-points) on 4 vCPUs (AMD EPYC), summing to 40 s.", "Our DFT code, r²SCAN relaxation (15 atoms, 32 k-points, 5 steps): 17 s on 4 vCPUs (AMD EPYC).", "Our DFT code, r²SCAN single point with band energies, 2 runs (15 atoms, 32 k-points): 10 s (bands at 8 k-points) and 17 s (bands at 36 k-points) on 4 vCPUs (AMD EPYC).", "Our DFT code, r²SCAN+SOC single point with band energies (15 atoms, 3×3×3 k-mesh, bands at 9 k-points): 11 s on 16 vCPUs (AMD EPYC).", "Together these used 9.3 vCPU-minutes."]}}